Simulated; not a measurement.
{"formula": "Tm2Te5O13", "space_group": "P-1", "property": "Bader charges", "method": {"name": "r²SCAN+rVV10, with Bader's analysis of the density", "program": "our DFT code", "known_error": "In our tests on ten compounds of lanthanides with 4f in the core, our DFT code's charge on the lanthanide was 0.03 to 0.08 e higher than VASP's, and no other element's differed by more."}, "notes": ["Sites are numbered by element in the order of the structure's list, and are given only where an element's atoms differ by 0.05 e or more.", "A Bader charge is not an oxidation state: in a salt it's usually smaller, and in an alloy it also counts how the atoms share the space.", "Our own script averages the atoms' charges, and gives any maximum of the density on a bond between two like atoms of a non-metal or metalloid to those atoms.", "The values leave out spin–orbit coupling.", "The remaining notes are on the crystal's structure and ground state.", "Tm is calculated as trivalent, with its 4f electrons held in the core, so their moment and levels are left out. Its PAW file is pslibrary's, regenerated with an added f projector that was set by agreement with VASP.", "Tm's empty 4f level may really lie below the conduction band, and narrow the gap.", "The gap in r²SCAN+rVV10 is usually too narrow, unless a real 4f level lies inside it.", "The ground state's values with spin–orbit coupling are our DFT code's without it, plus the changes that VASP finds in r²SCAN, since our DFT code can't add it with our PAW files that hold 4f electrons in the core."], "structure": {"cell": {"a": 6.841, "b": 8.54, "c": 10.423, "alpha": 88.52, "beta": 86.6, "gamma": 74.87}, "sites": [["Tm", "2i", 0.0011, 0.2631, 0.2625], ["Tm", "2i", 0.4484, 0.4698, 0.3195], ["Te", "2i", 0.1272, 0.3481, 0.6048], ["Te", "2i", 0.1579, 0.8053, 0.1358], ["Te", "2i", 0.2724, 0.3962, 0.981], ["Te", "2i", 0.2915, 0.8803, 0.4704], ["Te", "2i", 0.4357, 0.9051, 0.8029], ["O", "2i", 0.0421, 0.3511, 0.065], ["O", "2i", 0.0579, 0.82, 0.5354], ["O", "2i", 0.0638, 0.2682, 0.7803], ["O", "2i", 0.0649, 0.0179, 0.1939], ["O", "2i", 0.1261, 0.4915, 0.3962], ["O", "2i", 0.2347, 0.4993, 0.6841], ["O", "2i", 0.3119, 0.7351, 0.7901], ["O", "2i", 0.3288, 0.2259, 0.2783], ["O", "2i", 0.3357, 0.7379, 0.2692], ["O", "2i", 0.337, 0.5132, 0.1156], ["O", "2i", 0.3442, 0.9851, 0.6232], ["O", "2i", 0.4592, 0.1919, 0.0172], ["O", "2i", 0.4675, 0.6715, 0.4984]], "relaxed_in": "r²SCAN+rVV10", "starting_structure": "a measured one from the Crystallography Open Database"}, "values": {"mean_charges_e": {"Tm": 2.28, "Te": 2.41, "O": -1.28}, "charges_of_unlike_sites_e": {"Te1": 2.44, "Te2": 2.41, "Te3": 2.39, "Te4": 2.39, "Te5": 2.42, "O1": -1.28, "O2": -1.28, "O3": -1.25, "O4": -1.3, "O5": -1.28, "O6": -1.3, "O7": -1.29, "O8": -1.29, "O9": -1.27, "O10": -1.28, "O11": -1.26, "O12": -1.25, "O13": -1.29}, "mean_basin_volumes_Å3": {"Tm": 12.0, "Te": 17.4, "O": 14.0}}, "ground_state": {"method": "r²SCAN+rVV10", "program": "our DFT code", "energy_above_hull_meV_per_atom": 3, "magnetic_order_without_4f_moments": "none"}, "run_times": {"this_property": ["Our DFT code, r²SCAN+rVV10 single point with Bader charges (40 atoms, 72 k-points): 51 s on 16 vCPUs (AMD EPYC)."]}}